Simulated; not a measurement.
{"formula": "CoSc7Cl12", "space_group": "R-3", "property": "band gap", "method": {"name": "HSE06, without phonons or spin–orbit coupling, but for the values that name the coupling", "program": "dft", "known_error": "In our tests on eight compounds of Cr, Fe, Co or Ni without moments, HSE06's gap was always wider than the measured one, by 0.5 to 2.3 eV, about as much as it lay above plain r²SCAN's."}, "notes": ["If this gap lies between the filled and the empty d levels of Co, HSE06 may overstate it, since in pyrite it sets such levels over 1 eV farther apart than GW does (Zhang and Jiang, 2021, Front. Chem. 9, 747972).", "HSE06's band edges were sought on its k-mesh, at points where the ground state's bands lie at or near their edges, and where its own levels pointed to a narrower gap. So a place that symmetry doesn't fix is usually taken from those bands, and is only rough.", "The change that spin–orbit coupling makes to the gap is from HSE06 made self-consistent with it.", "Coordinates of k are in the reciprocal axes of the conventional cell."], "structure": {"cell": {"a": 13.233, "c": 9.245}, "sites": [["Co", "3a", 0, 0, 0], ["Sc", "3b", 0, 0, 0.5], ["Sc", "18f", 0.0433, 0.1657, 0.8555], ["Cl", "18f", 0.0215, 0.5857, 0.6557], ["Cl", "18f", 0.047, 0.17, 0.338]], "relaxed_in": "r²SCAN", "starting_structure": "a calculated one from the Materials Project"}, "values": {"band_gap_eV": 0.65, "gap_type": "indirect, but nearly direct", "valence_top_at": "near k = (0.33, 0, 0.12)", "conduction_bottom_at": "zone-boundary point k = (0.5, 0, 0.5)", "least_direct_gap_eV": 0.67, "least_direct_gap_at": "zone-boundary point k = (0.5, 0, 0.5)", "band_gap_with_spin_orbit_eV": 0.65, "valence_top_with_spin_orbit_at": "Γ", "least_direct_gap_with_spin_orbit_eV": 0.67}, "ground_state": {"method": "r²SCAN", "program": "dft", "energy_above_hull_meV_per_atom": 0, "band_gap_eV": 0.23, "magnetic_order": "none"}, "notes_on_the_results": {"notes": ["At their nearest, the two edges' k-points lie 0.27 Å⁻¹ apart."]}, "run_times": {"this_property": ["HSE06 single point with band energies, 6 runs (20 atoms): from 26 s (2×2×2 k-mesh, bands at 3 k-points) to 60 s (2×2×2 k-mesh, bands at 19 k-points) on 16 vCPUs (AMD EPYC), summing to 4.8 min.", "HSE06 single point, 2 runs (20 atoms): 40 s (2×2×2 k-mesh) and 2.4 min (28 k-points) on 16 vCPUs (AMD EPYC).", "r²SCAN+SOC single point with band energies (20 atoms, 3×3×3 k-mesh, with a search for the band edges over many further k-points): 21 s on 16 vCPUs (AMD EPYC).", "HSE06+SOC single point with band energies, 4 runs (20 atoms, 2×2×2 k-mesh): from 88 s (bands at 1 k-point) to 5.3 min (bands at 19 k-points) on 32 vCPUs (AMD EPYC), summing to 14 min.", "Together these used 9.5 vCPU-hours."]}}